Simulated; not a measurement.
{"formula": "NbNiCu", "space_group": "P-6m2", "property": "relaxed structure and formation energy", "method": {"name": "r²SCAN", "program": "dft", "known_error": "On alloys and other crystals with few anions or none in our tests, it missed measured formation enthalpies by 0.05 eV per atom and volumes by 1.5% on average. Its competing phases and elements may have used any of our builds. Put on one zero, their energies agreed within 0.13 meV per atom in nine of ten, but about one magnetic run in fifty ended in another state."}, "notes": ["A learned potential took the relaxation's first steps, and DFT finished it. No distortion of lower symmetry was looked for, except any that an order of spins or orbitals brings, so the crystal may be unstable against one.", "The hull is built from a list of measured and predicted phases of these elements, in the same method. Most of those were relaxed by a learned potential and then loosely by DFT, which in a few left the potential's cell as it was.", "In our tests the cohesive energies of 22 transition metals missed by 0.4 eV per atom on average, and a compound carries its elements' errors in proportion.", "The states at the Fermi level are averaged over about 0.1 eV.", "The formation energy is relative to bcc Nb, ferromagnetic fcc Ni and fcc Cu.", "Our list of phases has no other structure of this formula, so none was compared."], "structure": {"cell": {"a": 4.174, "c": 2.612}, "sites": [["Nb", "1a", 0, 0, 0], ["Ni", "1d", "1/3", "2/3", 0.5], ["Cu", "1f", "2/3", "1/3", 0.5]], "relaxed_in": "r²SCAN", "before_relaxation": {"source": "a calculated one from the Alexandria database", "space_group": "P-6m2", "cell": {"a": 4.214, "c": 2.646}, "sites": [["Nb", "1a", 0, 0, 0], ["Ni", "1d", "1/3", "2/3", 0.5], ["Cu", "1f", "2/3", "1/3", 0.5]]}}, "values": {"formation_energy_eV_per_atom": -0.096, "energy_above_hull_meV_per_atom": 50, "cohesive_energy_eV_per_atom": 5.09, "band_gap_eV": 0.0, "states_at_fermi_level_per_eV_per_atom": 0.76, "unenhanced_sommerfeld_coefficient_mJ_per_K2_per_mol_of_atoms": 1.79, "density_g_per_cm3": 9.06, "volume_Å3_per_atom": 13.14, "magnetic_order": "none", "dimensions_of_bonding": 3, "is_polar": false, "nearest_neighbours_Å": {"Ni–Cu": 2.41, "Nb–Nb": 2.61}, "neighbours": {"Nb": "2 Nb at 2.61 Å, 6 Ni at 2.74 Å and 6 Cu at 2.74 Å", "Ni": "3 Cu at 2.41 Å, 2 Ni at 2.61 Å and 6 Nb at 2.74 Å", "Cu": "3 Ni at 2.41 Å, 2 Cu at 2.61 Å and 6 Nb at 2.74 Å"}, "lowest_mixture_of_other_formulas": [{"formula": "Nb7Ni6", "space_group": "R-3m", "share_of_atoms": 0.578, "formation_energy_eV_per_atom": -0.21, "structure_is_from": "the Materials Project"}, {"formula": "Cu", "share_of_atoms": 0.333}, {"formula": "NbNi3", "space_group": "Pmmn", "share_of_atoms": 0.089, "formation_energy_eV_per_atom": -0.281, "structure_is_from": "the Materials Project"}], "energy_above_that_mixture_meV_per_atom": 50}, "notes_on_the_results": {"notes": ["No lower state came from starting with parallel or opposed spins."]}, "run_times": {"relaxation_and_ground_state": ["The learned potential PET-OMat, first guess at the structure, which DFT may not use (3 atoms): 7 s on 4 vCPUs (AMD EPYC).", "r²SCAN single point, 9 runs: from 6 s (3 atoms, 1,134 k-points, light settings) to 29 s (6 atoms, 700 k-points, spin-polarised, light settings) on 4 vCPUs (AMD EPYC), summing to 1.8 min.", "r²SCAN relaxation, 2 runs (3 atoms): 11 s (1,134 k-points, 6 steps) and 23 s (6,400 k-points, 4 steps) on 4 vCPUs (AMD EPYC).", "r²SCAN single point with band energies (3 atoms, 1,500 k-points, bands at 408 k-points): 13 s on 4 vCPUs (AMD EPYC).", "Together these used 11 vCPU-minutes."]}}